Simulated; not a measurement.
{"formula": "OsP4", "space_group": "P2_1/c", "property": "Mössbauer parameters", "of": {"nucleus": "189Os"}, "method": {"name": "r²SCAN", "program": "dft", "known_error": "These runs use's own PAW data, which differ from the ground state's."}, "notes": ["The parameters are for atoms at rest. Velocities are for the γ ray of 36.2 keV. The coupling is eQVzz, for the ground level's tabulated quadrupole moment Q of +860 mb (Stone, IAEA, INDC(NDS)-0833, 2021).", "The isomer shift is against a source of ¹⁸⁹Ir, from the density at the nucleus by a straight line that is fitted to the measured shifts of 5 sites. So few sites, none of them in an alloy, make the known error itself unsure, and three of them are complex ions, which we calculated in salts of our own choice. We haven't compared this nucleus's calculated couplings with measured ones.", "Spin–orbit coupling is left out, which can move the gradients at and beside Os. In our tests it moved some heavy elements' by next to nothing, and Bi's in Bi₂Se₃ by over half."], "caution": "The crystal's structure or ground state is in some doubt; see the notes after the results.", "structure": {"cell": {"a": 4.708, "b": 4.694, "c": 7.122, "beta": 99.64}, "sites": [["Os", "2a", 0, 0, 0], ["P", "4e", 0.2162, 0.19, 0.7486], ["P", "4e", 0.378, 0.6516, 0.0891]], "relaxed_in": "r²SCAN", "starting_structure": "a calculated one from the Materials Project"}, "values": {"sites": {"Os": {"isomer_shift_mm_per_s": 0.37, "quadrupole_coupling_mm_per_s": 19.86, "Vzz_1e21_V_per_m2": 27.9, "asymmetry": 0.44, "Vzz_axis": "towards a neighbouring P"}}}, "ground_state": {"method": "r²SCAN", "program": "dft", "energy_above_hull_meV_per_atom": 17, "magnetic_order": "none"}, "notes_on_the_results": {"notes": ["By Löwdin's projections in the DFT code, Os's d orbitals hold 7.26 electrons, and dxy + dx²−y² − (dxz + dyz)/2 − dz² is +0.09, with z along the axis of Vzz. These counts move charge from anions to cations, so they compare only between sites with like neighbours, and to about 0.03 electron. A positive imbalance makes Vzz more positive, but uneven p orbitals, which aren't counted, often outweigh it.", "The remaining notes are on the crystal's structure and ground state.", "The crystal lies 17 meV per atom above another structure of this formula, one from the Materials Project in space group P-1.", "At its size, the gap in r²SCAN is typically 20 to 40% too narrow, by our tests, and can be under half the real one."]}, "run_times": {"this_property": ["r²SCAN single point with electric field gradients (10 atoms, 224 k-points): 34 s on 4 vCPUs (Intel Xeon).", "r²SCAN single point (10 atoms, 224 k-points): 15 s on 4 vCPUs (AMD EPYC).", "Together these used 3.3 vCPU-minutes."]}}